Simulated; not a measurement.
{"formula": "KYMgS3", "space_group": "P2_1/m", "property": "spin–orbit splittings at the band edges", "method": {"name": "r²SCAN with spin–orbit coupling", "program": "dft", "known_error": "In our tests on 11 semiconductors with no atom heavier than tellurium, r²SCAN's split-off energies were typically 5% under the measured ones (in Carrier and Wei, arXiv:cond-mat/0403409), while its gaps are usually too narrow, and its spin splittings have had only one test against measurement (Sakano et al., arXiv:1205.3005)."}, "notes": ["The bands, and so the gap, were made self-consistent with spin–orbit coupling, with no atom moved.", "The crystal has an inversion, which with time reversal keeps every level twofold, so no band's spins are split.", "Coordinates of k are in the reciprocal axes of the conventional cell.", "The remaining notes are on the crystal's structure and ground state.", "The gap in r²SCAN+rVV10 is typically 20 to 30% too narrow, by our tests."], "values": {"r²SCAN_gap_without_the_coupling_eV": 3.15, "r²SCAN_gap_with_the_coupling_eV": 3.15, "valence_top_at": "zone-boundary point k = (0, 0, 0.5)", "conduction_bottom_at": "Γ", "valence_spin_splitting_meV": 0, "valence_spin_splitting_coefficient_α_eV_Å": 0, "conduction_spin_splitting_meV": 0, "conduction_spin_splitting_coefficient_α_eV_Å": 0}, "structure": {"cell": {"a": 8.57, "b": 4.077, "c": 9.47, "beta": 105.55}, "sites": [["K", "2e", 0.2027, 0.25, 0.2235], ["Y", "2e", 0.6667, 0.25, 0.1354], ["Mg", "2e", 0.0864, 0.25, 0.6093], ["S", "2e", 0.1156, 0.25, 0.8652], ["S", "2e", 0.5397, 0.25, 0.8445], ["S", "2e", 0.7999, 0.25, 0.4604]], "relaxed_in": "r²SCAN+rVV10", "starting_structure": "a calculated one from the Open Quantum Materials Database"}, "ground_state": {"method": "r²SCAN+rVV10", "program": "dft", "energy_above_hull_meV_per_atom": 110, "magnetic_order": "none"}, "notes_on_the_results": {"notes": ["Without the coupling, neither edge is a threefold level that lies clear of the other bands, so no split-off energy is given."]}, "run_times": {"this_property": ["r²SCAN single point, 2 runs (12 atoms): 7 s (36 k-points) and 15 s (120 k-points) on 4 vCPUs (Intel Xeon).", "r²SCAN single point with band energies (12 atoms, 36 k-points, bands at 85 k-points): 6 s on 16 vCPUs (Intel Xeon).", "r²SCAN single point with band energies (12 atoms, 36 k-points, bands at 23 k-points): 12 s on 4 vCPUs (Intel Xeon).", "r²SCAN+SOC single point with band energies (12 atoms, 36 k-points, with a search for the band edges over many further k-points): 29 s on 16 vCPUs (Intel Xeon).", "Together these used 12 vCPU-minutes."]}}